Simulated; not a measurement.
{"step": "cyclo[CH2CH2CH2CH2CH2CH]* → cyclo[CH2CH2CH2CH2CHCH]* + H*", "face": "Co(0001)", "about": "Part of a network of reactions for the thermal atomic layer deposition of Co on itself. The slab was cut from the crystal at rev-vdW-DF2's lattice (a = 2.478, c = 4.003 Å), and is 6.0 Å thick, with its lowest 50% of atoms held. It's a magnet in rev-vdW-DF2, with up to 1.7 μB on an atom, and the learned potentials that proposed its structures take no spin. In rev-vdW-DF2's tests of this slab with Cl, CO and an adatom, a finer k-mesh than the energies' moved an energy of adsorption by up to 0.02 eV (1.2%), a wider cell (where the site was the same) by 0.01 eV (0.7%), and more held layers by 0.02 eV (0.9%), where the percentages are of those energies' mean size. r²SCAN+rVV10 makes the clean slab a stronger magnet than rev-vdW-DF2 does (1.80 μB an atom against 1.67), and can stand apart on it: counted from CH₄ and H₂, it puts a C atom 0.67 eV higher, against at most 0.13 on the pure metals without spin.", "method": "Plane-wave PAW DFT in our DFT code. rev-vdW-DF2 made the structures and vibrations, from starts that learned potentials proposed, and r²SCAN+rVV10, optB88-vdW and RPBE are single points on those structures. optB88-vdW is close kin to rev-vdW-DF2, so their agreement shows little, and RPBE has no dispersion, so it binds large fragments too weakly. A star marks what is adsorbed. Each fragment is alone in its cell on a clean face, where a film that grows is crowded and rough. Energies are electronic, with no zero-point energy unless they say so. The slab is Co64, with its lowest 32 atoms held, in a cell of 0.85 nm² by 25 Å, with a dipole correction. Its k-mesh is 2×2 shifted for structures and 3×3 shifted for energies, which are extrapolated from a Gaussian smearing of 0.2 eV. Each energy had a search for lower electronic states. rev-vdW-DF2's also tested for a magnet, and the other methods have spin only where it found one. Wavenumbers are with the slab held still, so by the reduced mass the stretch of a bond to one of its atoms is too low, by up to about half where that atom is much the lighter. Reactants and products are each at their lowest found, and apart, from runs that aren't among those timed here. Atoms count as bonded within 1.22 times the sum of their covalent radii plus 0.1 Å, and hollows of different stacking aren't told apart.", "search": "The learned potential PET-MAD began 18 scans and 40 guesses with the bonds half made, and refined the lowest, which it also tried at 24 other places. Another learned potential climbed from 32 copies of the lowest tops. DFT tried 4 of the lowest paths, and a lower one may exist. Moves between sites and conformers are taken to be faster than the step. One calculator jumped between all these structures, which is the likely cause of any warning on its trajectory's energy.", "known_errors": ["Against 15 barriers of small molecules on Ru, Rh, Ir and NiAl, derived from measurements (three are those of functionals that match molecular beams, one of them RPBE), the mean absolute error was 0.41 eV (46% of the mean size) in rev-vdW-DF2, 0.50 (55%) in r²SCAN+rVV10, 0.35 (39%) in optB88-vdW and 0.16 (18%) in RPBE. On average rev-vdW-DF2 put the 7 from the gas 0.56 eV (77%) too low, the 5 splittings on the surface 0.29 eV (31%) too low and the 3 recombinations 0.28 eV (22%) too high. In rev-vdW-DF2, 29 differences between them of over 0.2 eV (0.87 on average) were 58% off, and 86% had the right sign. So rev-vdW-DF2 missed our pass mark (0.2 eV and 25%, with differences under 50% off and 85% right in sign). RPBE met it. Trends between faces are barely tested. No measured case had a halogen, a precursor or a large ligand, or was on Mo or a silicide.", "A random 162 steps were searched again on PET-MAD alone, about three times as hard and from another seed. In rev-vdW-DF2 its top was over 0.1 eV lower (about 14% of a typical barrier) in 24, and that much higher in 11. Only 10 of the lower ones were converged saddles that lead to the products, and those were at most 0.5 eV lower.", "As a test of the program alone, VASP made r²SCAN+rVV10 single points on the same structures for 1099 steps of smaller fragments without spin. Its barriers differed from our DFT code's by a mean 0.004 eV (0.6% of their mean size), and by at most 0.03."], "outcome": "The top is a saddle that was converged on DFT's forces, with a negative curvature along its mode. DFT relaxations from its two sides gave the structures before and after it. Those could stop at 0.05 eV/Å, so either may be a shelf and no true minimum.", "top_above_the_reactants_eV": {"rev-vdW-DF2": 0.28, "r²SCAN+rVV10": 0.27, "optB88-vdW": 0.4, "RPBE": 0.41, "range": "0.14 eV, 41% of their mean size (0.13 eV without RPBE)"}, "reaction_energy_eV": {"rev-vdW-DF2": -0.42, "r²SCAN+rVV10": -0.49, "optB88-vdW": -0.3, "RPBE": -0.13, "range": "0.36 eV, 107% of their mean size (0.19 eV without RPBE)", "signs": "agree"}, "rates": {"about": "By transition-state theory, at kT/h over the highest in free energy of the top and the two sides, with no tunnelling, diffusion or count of equivalent paths. Where two fragments meet, a constant is per site, and is to be multiplied by both coverages. The adsorbate's atoms vibrate harmonically on a rigid slab, with imaginary modes and those under 50 cm⁻¹ raised to that, which understates the entropy of what is loosely bound.", "°C": [200, 300, 400], "forward": {"rev-vdW-DF2_zero_point_change_to_the_top_eV": -0.13, "rev-vdW-DF2_prefactor_over_the_top_at_300_°C_per_s": "6.5e+12", "log10_rate_constant_per_s": {"rev-vdW-DF2": [11.1, 11.4, 11.7], "r²SCAN+rVV10": [11.2, 11.5, 11.8], "optB88-vdW": [9.8, 10.4, 10.8], "RPBE": [9.7, 10.3, 10.7], "range": [1.5, 1.2, 1.1], "range_without_RPBE": [1.4, 1.1, 1.0]}}, "backward": {"rev-vdW-DF2_zero_point_change_to_the_top_eV": 0.01, "rev-vdW-DF2_prefactor_over_the_top_at_300_°C_per_s": "1.4e+13", "log10_rate_constant_per_s": {"rev-vdW-DF2": [5.4, 6.8, 7.8], "r²SCAN+rVV10": [4.9, 6.4, 7.4], "optB88-vdW": [5.5, 6.8, 7.8], "RPBE": [7.2, 8.3, 9.0], "range": [2.3, 1.9, 1.6], "range_without_RPBE": [0.6, 0.4, 0.4]}}}, "in_rev-vdW-DF2": {"apart": {"cyclo[CH2CH2CH2CH2CH2CH]*": "C to 2 Co; H to 1 Co", "cyclo[CH2CH2CH2CH2CHCH]*": "C to 2 Co (×2); H to 1 Co (×2)", "H*": "H to 3 Co"}, "along_the_path": {"before": {"eV_against_the_top_on_the_structures_mesh": -0.1, "parting_C3–H5_Å": 1.15, "bonded": "C to 3 Co; C to 1 Co"}, "top": {"eV_against_the_top_on_the_structures_mesh": 0.0, "parting_C3–H5_Å": 1.44, "bonded": "C to 2 Co; C to 1 Co; H to 1 Co"}, "after": {"eV_against_the_top_on_the_structures_mesh": -0.34, "parting_C3–H5_Å": 2.26, "bonded": "C to 2 Co; H to 1 Co; C to 1 Co; H to 3 Co"}}, "at_the_top": {"bonds_to_the_slab_Å": {"C1–Co(s)": [2.1, 2.27], "C3–Co(s)": [2.12], "H5–Co(s)": [1.6]}, "own_bonds_Å": {"C1–C3": 1.48, "C3–C6": 1.53, "C6–C9": 1.53, "C9–C12": 1.52, "C1–C15": 1.53, "C12–C15": 1.53, "C15–H17": 1.15}, "bader_charge_e": -0.31, "bader_charges_e": {"C1": -0.25, "C3": -0.09, "C6": 0.05, "C9": 0.05, "C12": 0.04, "C15": -0.01}, "work_function_eV": {"clean": 5.21, "with_it": 3.93}, "d_band_centre_of_the_bonded_atoms_when_clean_eV": -1.39, "moment_of_the_cell_μB": {"clean": 106.89, "with_it": 105.68}, "largest_move_of_a_slab_atom_Å": 0.19, "wavenumbers_cm-1": "720i 57 66 99 133 166 204 308 339 425 446 490 617 697 765 784 862 867 879 952 1026 1041 1052 1077 1103 1130 1158 1173 1215 1240 1251 1283 1309 1316 1323 1331 1424 1435 1439 1465 1609 2388 2550 2883 2903 2916 2920 2962 2969 2973 2979", "structure_Å": "C1 0.00 0.00 1.82; H2 0.02 -1.13 1.90; C3 -1.32 0.48 2.28; H4 -2.00 -0.35 2.53; H5 -2.20 1.05 1.30; C6 -1.41 1.64 3.28; H7 -2.36 1.55 3.84; H8 -1.45 2.60 2.74; C9 -0.20 1.67 4.21; H10 -0.16 0.75 4.83; H11 -0.29 2.52 4.91; C12 1.06 1.79 3.37; H13 0.97 2.69 2.73; H14 1.96 1.94 3.99; C15 1.26 0.56 2.49; H16 1.72 -0.26 3.07; H17 2.12 0.82 1.77; Co(s) 0.15 -1.40 0.04; Co(s) -1.09 0.75 0.19"}}, "run_times": ["a search for a fragment's poses with the learned potential PET-MAD (81 atoms): 549 s on 16 vCPUs (AMD EPYC).", "a search for a step's saddles with the learned potential PET-MAD (81 atoms): 868 s on 16 vCPUs (AMD EPYC).", "rev-vdW-DF2 search for a saddle and its ends in our DFT code, with the learned potential PET-MAD choosing the steps, 2 runs (81 atoms): 917 to 1,162 s each on 16 vCPUs (Intel Xeon).", "rev-vdW-DF2 relaxation of a slab in our DFT code (64 atoms): 82 s on 16 vCPUs (Intel Xeon).", "rev-vdW-DF2 single point on a slab in our DFT code, with a search for lower electronic states, 3 runs (64 to 81 atoms): 125 to 431 s each on 16 vCPUs (AMD EPYC, Intel Xeon).", "r²SCAN+rVV10 single point on a slab in our DFT code, with a search for lower electronic states, 2 runs (64 to 81 atoms): 301 to 347 s each on 16 vCPUs (AMD EPYC).", "optB88-vdW single point on a slab in our DFT code, with a search for lower electronic states, 2 runs (64 to 81 atoms): 136 to 274 s each on 16 vCPUs (AMD EPYC).", "RPBE single point on a slab in our DFT code, with a search for lower electronic states, 2 runs (64 to 81 atoms): 103 to 238 s each on 16 vCPUs (AMD EPYC, Intel Xeon).", "searches for saddles and their ends with a learned potential, and not DFT (81 atoms): 15 s on one shared H100.", "rev-vdW-DF2 force constants of an adsorbate by finite differences in our DFT code, 3 runs (81 atoms): 584 to 1,045 s each on 16 vCPUs (AMD EPYC, Intel Xeon)."]}